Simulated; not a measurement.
{"material": "amorphous SiO₂/largely crystalline HfO₂ with an oxide layer of 75% Rb and 25% Mg", "family": "dipole layers between amorphous silica and largely crystalline hafnia", "design": {"dopant": "Rb", "codopant": "Mg", "share": 25}, "added_cations_1e14_per_cm2": {"Mg": 1.81, "Rb": 5.44}, "method": "Learned potentials made this structure. NEP89 quenched the two films, and PET-MAD relaxed them, and then, with every mass set to 25 u, melted the middle of the stack at 5000 K, held it at 3200 K for 4.5 ps, cooled it to 1400 K in 9 ps and then to 100 K, and relaxed it. r²SCAN at 500 eV (PAW, Γ point, dipole correction) then relaxed it for up to 12 steps, towards 0.12 eV/Å. Atoms tagged 0 stayed where the potentials put them, and those tagged 2 moved as one body. The undoped stacks' and crystalline oxides' values were calculated beforehand in the DFT code, with the same PAW files. A threshold shift is the vacuum step of a blank, which is the same stack with a layer of HfO₂, less this stack's.", "check_against_measurements": "This method missed its check: for six elements, differences between mean shifts were 0.32 V off, where 0.25 was allowed and predicting no change gives 0.44. That supports a large change's direction, and not its size. The other quantities are unchecked. No measured shift was compared for Rb.", "limits": "There is no silicon channel, gate metal or fixed charge, and the layer was put at the interface by hand. The potentials have no explicit long-range electrostatics. PET-MAD's energies favour large dipoles more than r²SCAN's do, so it probably exaggerates differences between layers. The slab's free faces can set its gap. The melt's height is fixed by an assumed volume for each oxide, which the added thickness mostly repeats.", "note": "This is one small glass. Its step scatters from glass to glass by 0.6 to 1.2 V, depending on the layer, so only the mean of many is a prediction. A state's shares are as the DFT code divides it among the atoms, and another division would give other shares.", "zero_of_the_shifts": "The blank only adds HfO₂ to HfO₂, which should shift nothing, yet its vacuum step lies 0.26 ± 0.05 V from that of the stack with no layer, for an unknown cause. So the zero of these shifts is unsure by about that much, and those from the blank were mostly more negative than the measured ones.", "threshold_shift_of_all_cells_V": {"mean": -1.719, "standard_error": 0.12, "cells": 122, "mean_from_the_stack_with_no_layer": -1.463}, "r2SCAN": {"vacuum_step_hafnia_less_silica_eV": -0.571, "slab_gap_eV": 3.985, "highest_filled_state_shares": {"O": 0.95, "Si": 0.02, "Hf": 0.0, "Rb": 0.0, "Mg": 0.02}, "lowest_empty_state_shares": {"O": 0.45, "Si": 0.0, "Hf": 0.55, "Rb": 0.0, "Mg": 0.0}, "threshold_shift_V": -1.22, "largest_force_left_eV_per_angstrom": 0.1, "dopants": {"Mg": {"effective_coordination_number": 4.86, "oxygen_bond_angstrom": 2.044, "share_of_its_oxygens_on_Si": 0.5, "share_of_its_oxygens_on_Hf": 0.5}, "Rb": {"effective_coordination_number": 5.05, "oxygen_bond_angstrom": 2.899, "share_of_its_oxygens_on_Si": 0.29, "share_of_its_oxygens_on_Hf": 0.71}}, "Si_O_Si_bridges": 47, "oxygens_on_one_Si": 3, "O_O_bonds": 0}, "structure_from_the_learned_potentials": {"cell_angstrom": [10.5, 10.5, 29.0], "elements": "O O Si O Si O Si O O O O Si O Si O O Si O O O O O O Si O O O O Si O O O Si Si Si O O Si O O Si O Si O O Si Si O O Si O Si Si O Si Si O O O O O O O O O O O Si O O Si Si Hf O O Hf O Hf Hf O O O O O O Hf O Hf O O O O O Hf Hf O Hf Hf O O Hf Hf O O Hf Hf Hf O O Hf O Hf O O O O O O Hf Hf O O O Hf O Hf O O O O O O O O O O O O Hf O O O Hf Hf O Rb O Mg O O Rb Rb Mg O Rb Rb Rb", "tags": "1110001100010010101011111100111101111010010011000101000010111001101101012222221122122222112122221221112112112121112222121212112111211111211211211111111111111", "positions_angstrom": [[7.522, 2.733, 10.142], [3.522, 5.456, 9.875], [0.599, 6.184, 10.784], [10.055, 2.446, 8.92], [4.059, 4.326, 5.97], [10.076, 6.903, 7.762], [3.44, 6.127, 11.33], [8.733, 3.428, 12.529], [9.13, 8.247, 5.883], [6.52, 6.773, 7.725], [8.006, 0.011, 5.815], [4.39, 8.874, 10.536], [5.602, 4.932, 5.904], [1.937, 6.441, 5.662], [1.166, 7.284, 9.72], [5.473, 0.71, 6.553], [6.259, 5.142, 12.238], [7.048, 4.171, 7.957], [7.188, 6.638, 12.173], [9.766, 10.467, 7.668], [8.931, 0.225, 10.021], [5.668, 8.144, 9.929], [3.696, 1.434, 10.55], [2.989, 0.609, 9.313], [4.952, 3.332, 9.264], [9.8, 6.781, 11.536], [3.003, 5.303, 5.124], [2.064, 6.485, 7.287], [8.762, 10.436, 11.576], [6.555, 4.908, 13.863], [2.154, 3.301, 9.262], [4.584, 5.562, 12.322], [3.913, 1.186, 6.397], [8.299, 7.405, 11.297], [6.504, 3.83, 9.468], [4.699, 9.941, 11.738], [1.865, 5.901, 11.818], [9.46, 9.825, 6.178], [6.481, 5.071, 10.519], [7.665, 1.368, 8.01], [1.809, 9.397, 5.92], [8.094, 7.605, 9.693], [6.841, 5.403, 6.902], [6.835, 9.361, 7.929], [8.28, 8.937, 11.927], [0.641, 3.223, 9.841], [6.793, 7.977, 8.784], [0.389, 10.054, 5.394], [3.007, 0.001, 5.687], [3.836, 0.817, 12.074], [3.948, 2.685, 5.678], [3.554, 4.104, 8.987], [1.074, 7.456, 8.123], [0.328, 6.162, 5.357], [9.141, 1.09, 8.684], [9.542, 6.713, 6.235], [2.253, 0.406, 12.397], [3.537, 4.511, 7.451], [1.447, 0.358, 9.852], [4.308, 1.574, 13.358], [0.186, 4.747, 10.148], [3.166, 1.264, 7.842], [1.465, 8.93, 7.482], [0.756, 2.371, 11.241], [3.535, 7.736, 11.277], [2.218, 7.992, 5.158], [10.283, 0.086, 12.144], [7.587, 2.624, 11.779], [8.254, 5.712, 6.122], [3.663, 9.629, 9.312], [6.946, 0.243, 7.059], [1.042, 0.769, 11.389], [9.862, 8.852, 23.438], [2.859, 2.355, 21.87], [8.108, 4.759, 23.865], [8.111, 0.944, 22.35], [9.857, 2.357, 21.867], [4.61, 0.944, 22.353], [5.75, 10.496, 16.936], [7.966, 0.885, 20.25], [2.859, 7.602, 21.853], [1.11, 9.996, 23.87], [9.045, 9.307, 19.221], [8.114, 10.001, 23.871], [9.861, 5.075, 22.051], [6.361, 8.853, 23.442], [6.359, 10.329, 22.061], [1.112, 6.19, 22.333], [8.26, 5.646, 20.21], [9.845, 2.844, 18.722], [4.607, 10.0, 23.876], [3.878, 3.636, 19.118], [9.866, 7.603, 21.851], [2.861, 3.608, 23.451], [6.36, 3.611, 23.446], [8.108, 2.315, 23.822], [2.796, 5.301, 19.664], [9.859, 3.609, 23.449], [9.862, 10.329, 22.055], [6.82, 7.543, 18.917], [3.176, 3.664, 17.077], [6.514, 3.506, 16.903], [4.612, 2.313, 23.827], [4.597, 6.122, 20.212], [7.31, 9.026, 19.999], [1.111, 0.944, 22.349], [10.081, 4.676, 19.802], [1.029, 0.801, 20.079], [1.11, 7.554, 23.809], [9.738, 0.741, 19.036], [1.111, 4.753, 23.867], [10.154, 3.64, 16.878], [10.072, 0.35, 17.117], [4.448, 1.145, 20.248], [6.36, 5.076, 22.045], [8.113, 7.56, 23.804], [6.356, 2.355, 21.866], [2.862, 5.073, 22.053], [2.64, 2.073, 19.685], [8.111, 6.193, 22.331], [4.296, 9.493, 16.342], [4.612, 4.757, 23.867], [10.227, 5.315, 17.981], [2.86, 8.851, 23.441], [1.47, 3.717, 19.969], [6.25, 1.754, 19.512], [1.106, 2.31, 23.824], [2.407, 1.901, 17.739], [7.319, 9.889, 15.81], [1.468, 3.891, 16.076], [6.362, 7.606, 21.852], [7.747, 1.557, 17.666], [1.031, 6.154, 20.236], [4.663, 3.705, 15.772], [7.709, 1.004, 12.189], [6.02, 5.386, 17.437], [4.614, 7.56, 23.804], [6.078, 10.108, 18.879], [6.38, 5.63, 19.342], [2.86, 10.328, 22.057], [6.932, 2.264, 15.181], [6.784, 3.596, 19.048], [4.611, 6.192, 22.332], [8.524, 0.995, 15.963], [2.865, 5.583, 17.748], [4.422, 6.646, 15.66], [6.13, 3.261, 12.185], [5.41, 3.02, 14.041], [9.714, 2.419, 15.189], [5.272, 1.865, 17.601], [6.124, 8.765, 13.692], [2.991, 8.945, 19.352], [8.154, 3.731, 14.368], [8.328, 4.322, 16.278], [2.023, 0.434, 15.399], [8.856, 7.446, 17.019], [0.957, 3.832, 13.452]]}, "structure_after_r2SCAN": {"cell_angstrom": [10.5, 10.5, 29.0], "elements": "O O Si O Si O Si O O O O Si O Si O O Si O O O O O O Si O O O O Si O O O Si Si Si O O Si O O Si O Si O O Si Si O O Si O Si Si O Si Si O O O O O O O O O O O Si O O Si Si Hf O O Hf O Hf Hf O O O O O O Hf O Hf O O O O O Hf Hf O Hf Hf O O Hf Hf O O Hf Hf Hf O O Hf O Hf O O O O O O Hf Hf O O O Hf O Hf O O O O O O O O O O O O Hf O O O Hf Hf O Rb O Mg O O Rb Rb Mg O Rb Rb Rb", "tags": "1110001100010010101011111100111101111010010011000101000010111001101101012222221122122222112122221221112112112121112222121212112111211111211211211111111111111", "positions_angstrom": [[7.509, 2.782, 10.171], [3.491, 5.505, 9.847], [0.571, 6.205, 10.78], [10.055, 2.446, 8.92], [4.059, 4.326, 5.97], [10.076, 6.903, 7.762], [3.408, 6.167, 11.31], [8.71, 3.504, 12.572], [9.13, 8.247, 5.883], [6.52, 6.773, 7.725], [8.006, 0.011, 5.815], [4.398, 8.909, 10.554], [5.602, 4.932, 5.904], [1.937, 6.441, 5.662], [1.148, 7.303, 9.719], [5.473, 0.71, 6.553], [6.238, 5.223, 12.228], [7.048, 4.171, 7.957], [7.156, 6.722, 12.153], [9.766, 10.467, 7.668], [8.921, 0.243, 10.024], [5.668, 8.168, 9.932], [3.706, 1.47, 10.559], [2.997, 0.639, 9.331], [4.944, 3.375, 9.285], [9.783, 6.817, 11.54], [3.003, 5.303, 5.124], [2.064, 6.485, 7.287], [8.76, 10.5, 11.587], [6.522, 5.028, 13.852], [2.143, 3.326, 9.261], [4.556, 5.599, 12.288], [3.913, 1.186, 6.397], [8.29, 7.465, 11.298], [6.5, 3.873, 9.482], [4.689, 9.973, 11.772], [1.838, 5.919, 11.81], [9.46, 9.825, 6.178], [6.481, 5.132, 10.505], [7.665, 1.368, 8.01], [1.809, 9.397, 5.92], [8.104, 7.647, 9.688], [6.841, 5.403, 6.902], [6.835, 9.361, 7.929], [8.29, 8.994, 11.935], [0.628, 3.252, 9.84], [6.793, 7.977, 8.784], [0.389, 10.054, 5.394], [3.007, 0.001, 5.687], [3.847, 0.875, 12.094], [3.948, 2.685, 5.678], [3.543, 4.133, 8.996], [1.074, 7.456, 8.123], [0.328, 6.162, 5.357], [9.141, 1.09, 8.684], [9.542, 6.713, 6.235], [2.26, 0.485, 12.427], [3.537, 4.511, 7.451], [1.456, 0.399, 9.875], [4.331, 1.69, 13.341], [0.156, 4.778, 10.121], [3.166, 1.264, 7.842], [1.465, 8.93, 7.482], [0.749, 2.428, 11.255], [3.503, 7.776, 11.258], [2.218, 7.992, 5.158], [10.283, 0.152, 12.154], [7.573, 2.7, 11.814], [8.254, 5.712, 6.122], [3.681, 9.667, 9.325], [6.946, 0.243, 7.059], [1.052, 0.828, 11.408], [9.687, 9.27, 23.527], [2.683, 2.772, 21.958], [7.932, 5.176, 23.954], [7.936, 1.362, 22.439], [9.682, 2.775, 21.955], [4.434, 1.362, 22.442], [5.656, 10.927, 16.949], [7.779, 1.292, 20.344], [2.684, 8.02, 21.942], [0.935, 10.414, 23.959], [8.834, 9.686, 19.342], [7.938, 10.419, 23.96], [9.686, 5.493, 22.139], [6.186, 9.271, 23.531], [6.184, 10.747, 22.15], [0.937, 6.608, 22.422], [8.087, 6.032, 20.277], [9.701, 3.21, 18.804], [4.432, 10.418, 23.964], [3.738, 3.999, 19.24], [9.69, 8.021, 21.939], [2.686, 4.026, 23.54], [6.185, 4.029, 23.535], [7.933, 2.733, 23.911], [2.633, 5.667, 19.735], [9.684, 4.027, 23.537], [9.687, 10.747, 22.143], [6.6, 7.935, 19.03], [3.108, 3.981, 17.165], [6.413, 3.9, 16.952], [4.436, 2.731, 23.915], [4.425, 6.506, 20.293], [7.094, 9.433, 20.091], [0.935, 1.361, 22.437], [9.92, 5.059, 19.895], [0.858, 1.19, 20.187], [0.935, 7.972, 23.898], [9.56, 1.111, 19.17], [0.936, 5.17, 23.955], [10.054, 4.002, 16.976], [9.987, 0.67, 17.276], [4.285, 1.52, 20.336], [6.185, 5.494, 22.134], [7.938, 7.978, 23.893], [6.18, 2.773, 21.955], [2.687, 5.491, 22.141], [2.473, 2.446, 19.787], [7.936, 6.611, 22.42], [4.21, 9.903, 16.372], [4.437, 5.175, 23.956], [10.087, 5.671, 18.056], [2.685, 9.269, 23.53], [1.306, 4.093, 20.04], [6.07, 2.154, 19.578], [0.931, 2.728, 23.912], [2.324, 2.225, 17.839], [7.25, 10.194, 15.914], [1.386, 4.172, 16.172], [6.187, 8.024, 21.941], [7.633, 1.878, 17.769], [0.868, 6.529, 20.315], [4.545, 4.032, 15.787], [7.709, 1.071, 12.196], [5.888, 5.766, 17.489], [4.439, 7.977, 23.893], [5.92, 10.523, 18.907], [6.212, 6.005, 19.42], [2.685, 10.745, 22.146], [6.816, 2.498, 15.297], [6.661, 3.981, 19.094], [4.436, 6.61, 22.42], [8.46, 1.288, 16.109], [2.735, 5.911, 17.812], [4.207, 7.038, 15.79], [6.124, 3.357, 12.203], [5.338, 3.211, 14.093], [9.622, 2.709, 15.295], [5.142, 2.29, 17.662], [6.192, 8.918, 13.788], [2.925, 9.339, 19.454], [8.107, 3.903, 14.416], [8.227, 4.631, 16.313], [1.885, 0.714, 15.555], [8.706, 7.826, 17.179], [0.979, 3.844, 13.536]]}, "run_times": ["melt and quench of 2 cells with the learned potential PET-MAD, 64 runs (157 atoms): 2,213 to 6,063 s each on 4 vCPUs (AMD EPYC, Intel Xeon).", "r²SCAN relaxation, 122 runs (157 atoms): 121 to 1,077 s each on 16 vCPUs (AMD EPYC, Intel Xeon).", "HSE06 single point, 4 runs (157 atoms): 434 to 821 s each on 16 vCPUs (AMD EPYC, Intel Xeon)."]}